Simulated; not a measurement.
{"formula": "C10H11ClCuN4O", "space_group": "P-1", "property": "effective masses", "method": {"name": "r²SCAN+rVV10 without spin–orbit coupling or phonons, as the bare bands' conductivity masses, averaged over each edge's carriers at 300 K", "program": "The DFT code and BoltzTraP2 26.3.1"}, "notes": ["A carrier's mass is the harmonic mean over directions.", "The distance to the next band is the least at one k-point, among the states within 0.1 eV of the edge.", "The moments are held in their order, which a real crystal may have lost at 300 K. Another order, even of nearly the same energy, can halve or double a heavy mass.", "Values are capped at 50 mₑ. A heavier mass is only rough, and the interpolation's noise can make it far too light.", "Coordinates of k are in the reciprocal axes of the conventional cell.", "The remaining notes are on the crystal's structure and ground state.", "r²SCAN binds monovalent Cu in halides too weakly against divalent Cu and the metal, by 0.3 to 0.5 eV for each Cu atom in our tests against measurement. So it makes the real CuCl, CuBr and CuI unstable, and halides with less Cu too stable.", "Without a U, the gap in r²SCAN+rVV10 of a compound with moments on an open d shell can be several times too narrow.", "r²SCAN+rVV10 can choose the wrong magnetic order, or give one to a crystal that really has none."], "caution": "Some of these results are doubtful; see the notes after them.", "structure": {"cell": {"a": 8.15, "b": 8.847, "c": 9.267, "alpha": 65.45, "beta": 78.68, "gamma": 66.03}, "sites": [["Cu", "2i", 0.1957, 0.044, 0.3488], ["C", "2i", 0.0154, 0.2192, 0.8435], ["C", "2i", 0.014, 0.869, 0.2367], ["C", "2i", 0.1206, 0.7163, 0.0573], ["C", "2i", 0.1274, 0.6193, 0.7355], ["C", "2i", 0.2803, 0.7442, 0.04], ["C", "2i", 0.2964, 0.8384, 0.1211], ["C", "2i", 0.3127, 0.5638, 0.7114], ["C", "2i", 0.3163, 0.3788, 0.4446], ["C", "2i", 0.3405, 0.7153, 0.5968], ["C", "2i", 0.4984, 0.7484, 0.5098], ["O", "2i", 0.4039, 0.0527, 0.6982], ["N", "2i", 0.0505, 0.7926, 0.6422], ["N", "2i", 0.1666, 0.8984, 0.219], ["N", "2i", 0.1804, 0.8519, 0.5583], ["N", "2i", 0.4569, 0.9001, 0.3918], ["H", "2i", 0.0452, 0.5476, 0.8154], ["H", "2i", 0.0883, 0.08, 0.6833], ["H", "2i", 0.1027, 0.646, -0.0064], ["H", "2i", 0.1436, 0.2341, 0.8298], ["H", "2i", 0.2207, 0.3573, 0.5439], ["H", "2i", 0.2772, 0.3615, 0.3474], ["H", "2i", 0.3108, 0.5158, 0.4013], ["H", "2i", 0.3906, 0.6945, 0.9647], ["H", "2i", 0.4108, 0.4333, 0.7681], ["H", "2i", 0.4166, 0.8686, 0.1071], ["H", "2i", 0.4703, 0.9382, 0.7808], ["Cl", "2i", 0.2827, 0.2473, 0.1229]], "relaxed_in": "r²SCAN+rVV10", "starting_structure": "a measured one from the Crystallography Open Database"}, "values": {"electron_mass_mₑ": 42, "electron_masses_by_direction_mₑ": {"along [01−1]": 14, "at 17° from [1−1−1]": "over 50", "at 19° from [101]": "over 50"}, "electron_density_of_states_mass_mₑ": 17, "effective_density_of_conduction_states_at_300_K_per_cm3": 1.7e+21, "conduction_bottom_at": "zone-boundary point k = (0, 0.5, 0.5)", "distance_to_the_next_conduction_band_of_its_spin_eV": 1.59, "hole_mass_mₑ": "over 50", "hole_masses_by_direction_mₑ": {"at 7° from [11−1]": "over 50", "at 6° from [1−11]": "over 50", "at 18° from [1−1−1]": "over 50"}, "hole_density_of_states_mass_mₑ": 17, "effective_density_of_valence_states_at_300_K_per_cm3": 1.8e+21, "valence_top_at": "zone-boundary point k = (0.5, 0, 0)", "distance_to_the_next_valence_band_of_its_spin_eV": 0.14}, "ground_state": {"method": "r²SCAN+rVV10", "program": "dft", "energy_above_hull_meV_per_atom": 287, "magnetic_order": "antiferromagnetic"}, "notes_on_the_results": {"notes": ["The conduction band comes within 0.02 eV of its bottom at the zone-boundary point k = (0.5, 0, 0) too.", "Electrons, whose edge lies at the zone-boundary point k = (0, 0.5, 0.5): 14.4 mₑ along [01−1], 660 at 17° from [1−1−1] and 1300 at 19° from [101], with a harmonic mean of 41.9. Their band comes within 0.02 eV of that edge at the zone-boundary point k = (0.5, 0, 0), where the gap counts as direct. Their density-of-states mass, with all bands and valleys, is 16.9 mₑ. At the edge's own wavevector, the next band of its spin lies 1.64 eV higher. Among the states within 0.1 eV of the edge, that vertical distance falls to about 1.59 eV.", "Holes, whose edge lies at the zone-boundary point k = (0.5, 0, 0): 74 mₑ at 7° from [11−1], 110 at 6° from [1−11] and 630 at 18° from [1−1−1], with a harmonic mean of 120. Their density-of-states mass, with all bands and valleys, is 17.2 mₑ. At the edge's own wavevector, the next band of its spin lies 0.20 eV lower. Among the states within 0.1 eV of the edge, that vertical distance falls to about 0.14 eV.", "The gap of these bands, 1.50 eV, is well under HSE06's, 3.40, but HSE06 can overstate the gaps of such compounds, so either may be the nearer.", "The remaining notes are on the crystal's structure and ground state.", "Its volume ends 5% smaller than in the measured structure from which it began. The calculation leaves out thermal and zero-point expansion."], "on_the_method": {"known_error": "We have no test on magnets or on crystals of molecules or on bands as narrow as its electrons' and holes', whose masses depend strongly on the functional, and whose real carriers often hop as small polarons."}}, "run_times": {"this_property": ["r²SCAN+rVV10 single point with band energies, 5 runs (56 atoms, 80 k-points, spin-polarised): from 82 s (bands at 1 k-point) to 8.3 min (bands at 320 k-points) on 16 vCPUs, summing to 20 min.", "BoltzTraP2, band interpolation and Boltzmann transport (56 atoms, 10 bands, 58 irreducible k-points): 3 s on 4 vCPUs (AMD EPYC).", "Together these used 5.4 vCPU-hours."]}}